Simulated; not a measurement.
{"formula": "AuSn4Sb", "space_group": "Cmcm", "property": "Mössbauer parameters", "of": {"nucleus": "119Sn"}, "method": {"name": "r²SCAN", "program": "dft", "known_error": "In our tests its isomer shifts missed 27 measured ones by 0.12 mm/s on average, and its splittings were typically a quarter off, and too large for tin(II)."}, "notes": ["The parameters are for atoms at rest. Velocities are for the γ ray of 23.87 keV. The splitting has the sign of eQVzz, for the excited level's tabulated quadrupole moment Q of −132 mb (Stone, IAEA, INDC(NDS)-0833, 2021). A site's number counts its element's sites in the structure's order.", "The isomer shift is against CaSnO₃ or SnO₂, from the density at the nucleus by a straight line that is fitted to the measured shifts of 27 sites. How well it ranks similar crystals hasn't been tested.", "Spin–orbit coupling is left out, which can move the gradients at and beside Au, Sn and Sb. In our tests it moved some heavy elements' by next to nothing, and Bi's in Bi₂Se₃ by over half.", "Where the asymmetry is near 1, the signs and Vzz's axis say little.", "The remaining notes are on the crystal's structure and ground state.", "r²SCAN puts grey tin, the reference for Sn, about 0.1 eV per atom too far below white tin, the metal (against the real difference in Mehl et al., arXiv:2010.07168). So a metal's formation energy can be about 0.1 eV too high for each Sn atom, as our fit to measured intermetallics also finds, with a wide scatter. That changes its energy above the hull only where elemental Sn is a competing phase."], "values": {"sites": {"Sn1": {"isomer_shift_mm_per_s": 2.53, "quadrupole_splitting_mm_per_s": -0.88, "Vzz_1e21_V_per_m2": 10.1, "asymmetry": 0.57, "Vzz_axis": "along a"}, "Sn2": {"isomer_shift_mm_per_s": 2.45, "quadrupole_splitting_mm_per_s": 0.83, "Vzz_1e21_V_per_m2": -9.38, "asymmetry": 0.64, "Vzz_axis": "along c (towards a neighbouring Sn)"}, "Sn3": {"isomer_shift_mm_per_s": 2.42, "quadrupole_splitting_mm_per_s": -0.69, "Vzz_1e21_V_per_m2": 7.43, "asymmetry": 0.86, "Vzz_axis": "towards a neighbouring Sn"}}, "mean_isomer_shift_mm_per_s": 2.46}, "structure": {"cell": {"a": 6.065, "b": 17.785, "c": 5.872}, "sites": [["Au", "4c", 0, 0.1481, 0.25], ["Sn", "4c", 0, 0.3015, 0.25], ["Sn", "4c", 0, 0.6702, 0.25], ["Sn", "8g", 0.2473, 0.5131, 0.25], ["Sb", "4c", 0, 0.8472, 0.25]], "relaxed_in": "r²SCAN", "starting_structure": "a calculated one from the Alexandria database"}, "ground_state": {"method": "r²SCAN", "program": "dft", "energy_above_hull_meV_per_atom": 118, "magnetic_order": "none"}, "notes_on_the_results": {"notes": ["At Sn3, a coarser mesh of k-points changes the quadrupole splitting by 0.04 mm/s.", "By Löwdin's projections, Sn1's valence shell holds 1.61 s and 2.42 p electrons, of which the p orbital along the axis of Vzz holds 0.73 electrons, and the two across it 0.84 each on average; Sn2's valence shell holds 1.57 s and 2.51 p electrons, of which the p orbital along the axis of Vzz holds 0.86 electrons, and the two across it 0.83 each on average; Sn3's valence shell holds 1.53 s and 2.51 p electrons, of which the p orbital along the axis of Vzz holds 0.79 electrons, and the two across it 0.86 each on average. These counts move charge from anions to cations, so they compare only between sites with like neighbours, and to about 0.03 electron. In our tests an imbalance of under 0.2 electron followed the gradient poorly. In a few test crystals an s electron was worth about +3.6 mm/s of shift, and a p electron −0.4.", "The remaining notes are on the crystal's structure and ground state.", "The crystal's relaxation began in space group C2/c with 12 atoms in the primitive cell, and ended within 0.03 Å of the higher symmetry of space group Cmcm."]}, "run_times": {"this_property": ["r²SCAN single point with electric field gradients, 2 runs (12 atoms): 17 s (270 k-points) and 40 s (600 k-points) on 16 vCPUs (Intel Xeon).", "r²SCAN single point (12 atoms, 270 k-points): 23 s on 16 vCPUs (Intel Xeon).", "Together these used 21 vCPU-minutes."]}}